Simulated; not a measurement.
{"formula": "Pd4Pt5", "space_group": "Immm", "property": "magnetocrystalline anisotropy and orbital moments", "method": {"name": "r²SCAN with spin–orbit coupling, in the projected form, by second variation, summed by tetrahedra, without the spins' canting", "program": "dft", "known_error": "On 20 ferromagnetic metals in our tests, given their measured structures and orders, it had the measured easy direction for 16 and the anisotropy constant within a factor of two for 10, but another order can reverse its sign. r²SCAN has no unique form for spins that can tilt. On 60 random magnets with small cells, in the DFT code but with smearing, older PAW data and coarser k-meshes, the spin–orbit part in its multicollinear form, which we trust less, differed from the projected form's by a median of 21%, and had the other sign for 6."}, "notes": ["The anisotropy field is 2K/M, the magnetic hardness is √(K/μ₀M²), and the bound on the energy product is for a coercivity as large as that field.", "The anisotropy is for 0 K, and includes the dipolar energy. We haven't tested the orbital moments against measurements.", "An element's sites are numbered as they come in the structure."], "caution": "Some of these results are doubtful; see the notes after them.", "values": {"anisotropy_constant_MJ_per_m3": 0.9, "anisotropy_energy_meV_per_magnetic_atom": 0.085, "easy_axis": "[1 0 0.01]", "hard_axis": "b", "direction_is_clear_of_the_k_point_error": true, "anisotropy_field_T": 9.0, "magnetic_hardness_parameter": 4.22, "bound_on_the_energy_product_kJ_per_m3": 13, "spin_magnetisation_T": 0.25, "orbital_moments_μB": {"spins along [1 0 0.01]": {"Pd1": 0.01, "Pd2": -0.009, "Pt1": 0.058, "Pt2": 0.109}, "spins along [−0.20 0 1]": {"Pd1": 0.026, "Pd2": 0.0, "Pt1": 0.076, "Pt2": 0.086}}}, "structure": {"cell": {"a": 2.766, "b": 8.345, "c": 11.771}, "sites": [["Pd", "4g", 0, 0.3348, 0], ["Pd", "4i", 0, 0, 0.3347], ["Pt", "2a", 0, 0, 0], ["Pt", "8l", 0, 0.3322, 0.3328]], "relaxed_in": "r²SCAN", "starting_structure": "a calculated one from the Alexandria database"}, "ground_state": {"method": "r²SCAN", "program": "dft", "energy_above_hull_meV_per_atom": 12, "magnetic_order": "ferromagnetic", "kind_of_order_is_decided_in_this_method": false}, "notes_on_the_results": {"notes": ["Spin–orbit coupling is added to the collinear state by second variation. In r²SCAN the spin moments within atomic spheres are Pd1 0.40, Pd2 0.35, Pt1 0.29, Pt2 0.32 μB. The magnetic atoms are taken to be those of Pd1, Pd2, Pt1 and Pt2.", "The easiest direction is [1 0 0.01]. Spins along [−0.20 0 1] cost 0.085 meV per magnetic atom more, and along b, the hardest, 0.089. The barrier between the first two is K = 0.90 MJ/m³, to within about 0.22 from the k-points and how they are summed. The order has less symmetry than the crystal, and these directions are for one of its domains.", "In meV per magnetic atom, the energy along [−0.20 0 1] less that along [1 0 0.01] is made of +0.045 from spin–orbit coupling in second variation with smearing, +0.041 from removing the smearing and +0.000 from the dipolar fields between the atoms (without a sample's shape). Half the change in each element's spin–orbit energy is Pd −0.062, Pt +0.178. That splits what two elements cause together equally between them, and would add up to the first part if second order were exact. Here the shares add up to +0.116, which is far from it, so they are at best a rough guide to which element causes the anisotropy.", "Orbital moments are means over a site's atoms, projected on orthogonalised (Löwdin) atomic orbitals, in second variation, and positive where parallel to the atom's spin.", "The elements' parts add up to far more than the first part, as second order isn't enough, so second variation may be far off a self-consistent result.", "The dipolar part is summed over the spin density of the run without spin–orbit coupling. It leaves out each atom's field on itself, taking an atom to be all the points that lie nearest to it.", "In its projected form, r²SCAN sees the spin density only along the direction that is being tested, so a tilt of the spins away from that direction has no exchange field. Symmetry lets the spins cant when they lie along some of these directions. The projected form leaves out the energy of that canting, which can exceed the whole anisotropy, and reverse its sign.", "The moments in this calculation differ from the ground state's by up to 0.16 μB, so it may be in another electronic state, with another anisotropy.", "By the DFT code's own check, second variation's spin–orbit part may be off even in sign, through terms of higher order in the coupling or too coarse a k-mesh.", "The finest k-mesh has 3,969 points. The directions' energies are summed on it by tetrahedra, which have no smearing but converge more slowly with the k-mesh. The density, the spin and orbital moments and the elements' shares have a Gaussian smearing of 0.1 eV. The PAW data and the cutoff, of 627 eV, are the defaults of the DFT code.", "The remaining notes are on the crystal's structure and ground state.", "The magnetic order is undecided, since the lowest states are too close to rank with confidence. DFT often gives a metal weak moments that the real one lacks, so this one's may not be real.", "Spin–orbit coupling takes the ground state's largest spin moment from 0.30 to 0.12 μB."]}, "run_times": {"this_property": ["r²SCAN single point (18 atoms, 147 k-points, spin-polarised): 95 s on 8 vCPUs (Intel Xeon).", "NumPy and SciPy, dipolar sum over the spin density: 10 s on 8 vCPUs (Intel Xeon).", "r²SCAN single point with force-theorem magnetic anisotropy, continued from the converged state, 2 runs (18 atoms, 147 k-points, spin-polarised): 12 min (1,176-point k-mesh for the non-self-consistent bands) and 26 min (3,969-point k-mesh for the non-self-consistent bands) on 8 vCPUs (Intel Xeon).", "Together these used 5.3 vCPU-hours."]}}